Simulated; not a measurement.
{"property": "binding energies and charge levels of a defect pair", "host": "bixbyite In₂O₃", "formula": "In2O3", "space_group": "Ia-3", "defect": "Zr on a site of In next to an interstitial H", "symbol": "Zr_In–H_i", "method": "The defects' values and the gaps are calculated by DFT, and not measured. The main ones are the hybrid HSE06's, with PBE0's and r²SCAN's beside them where those were obtained. The program is the DFT code, a plane-wave PAW code, at 420 eV, with one mean-value k-point in each supercell. In every functional the cell is held at r²SCAN's lattice, and the host's sites and the distances between them are r²SCAN's. At each charge r²SCAN relaxed many starts in the small cell (sites, bonds made or broken, spins and random moves), and the best of those in the main cell. HSE06 then relaxed the best few at the charges that might be stable, with further starts where a carrier might settle on one atom. PBE0, whose gap is wider, relaxed HSE06's lowest states again. Charged cells have Kumagai and Oba's correction (Phys. Rev. B 89, 195205), by our own code, with the static permittivity. Band edges are the perfect crystal's in the same functional, a hybrid's from a coarse mesh plus r²SCAN's change to a fine one, and they aren't shifted to the measured gap. As a check of the size, r²SCAN's lowest structures were relaxed again in the large cell. There is no spin–orbit coupling, dispersion term or vibrational energy. Each run's spin is collinear and fixed. Open shells with no net spin were tried only on dangling bonds in a covalent crystal, or where some moments had turned over by themselves. Holes on separate anions were mostly tried only with parallel spins, so their net spin is undecided.", "known_error": "Against 60 measured levels of pairs, most of them in Si and none a deep one in an oxide, this method's HSE06 missed by 0.09 eV on average and by at most 0.42, so close levels or spins may be in the wrong order, and 14 of the 60 came out metastable or at or beyond a band's edge. Against 18 measured binding energies HSE06 missed by 0.21 eV on average and by at most 0.74, nearly always binding too strongly. Other functionals' values weren't checked against measurements. Levels in wide-gap oxides and nitrides are probably less sure, since they move with the share of exact exchange. The large cell moved about 95% of r²SCAN's levels and bindings by 0.09 eV or less, though it tends to move a layered host's further. Searching 61 defects again, with three times the random moves, found a lower state in HSE06 for 5 of them, by 0.2 to 0.5 eV, and at 7 of 183 stable charges.", "definitions": "The two parts are nearest neighbours of their kinds of site, and an interstitial lies beside its partner or on an atom beside it. A binding energy is the separate parts' energy less the pair's, so it's positive where they attract. At a fixed charge the parts share it in the cheapest way that their counted states allow, which may leave a hole (h⁺) or an electron (e⁻) to the crystal. At a given Fermi level each has its own stable charge, and electrons come and go at that level. A neutral defect is the lowest of its neutral state and its charged ones with their carriers given to the crystal, at the band's edge or self-trapped. Each charge has the lowest sites, shape and spin that were found for it, so a level may join states on unlike sites. Levels are thermodynamic. Stable charges, structures and unlabelled values are HSE06's. A level at or just beyond an edge is of a localised state, and may lie inside the real gap, above all where HSE06's is too narrow. Another functional's values are for the same charges, from its own valence band, and may lie outside its own gap. They're left out where no such state was obtained in it, or its lowest isn't counted. A state isn't counted if a carrier has over 30% of its weight spread on the far half of the atoms, so shallow, hydrogen-like levels are missing, and such a donor or acceptor shows as charged across the gap. Nor is one in which the host breaks down at an extreme charge, by joining its anions with more holes than the parts bring or by further atoms leaving their sites, though most that have a milder charge's shape do count, as do most pairs with v_O at +2. Such states weren't searched in full. A state's energy is its cell's less the perfect cell's, with its electrons exchanged at the valence band's top and no reservoir for its atoms. Its nearest atoms are in Å from its middle. An atom's moment is the spin in its share of the cell, which can be a neighbour's dangling bond's. A small v is a vacancy.", "band_gap_eV": {"HSE06": 2.6, "PBE0": 3.3, "r2SCAN": 1.66}, "binding_energies": {"at_fixed_charge": [{"reaction": "Zr_In(+1) + H_i(+1) → Zr_In–H_i(+2)", "binding_eV": {"HSE06": -0.32, "PBE0": -0.32, "r2SCAN": -0.33, "r2SCAN_in_the_large_cell": -0.33}}], "by_fermi_level_in_HSE06": [{"fermi_level": "the host's own trapped hole's", "reaction": "Zr_In(+1) + H_i(+1) → Zr_In–H_i(+2)", "binding_eV": {"HSE06": -0.32}}, {"fermi_level": "mid-gap", "reaction": "Zr_In(+1) + H_i(+1) → Zr_In–H_i(+2)", "binding_eV": {"HSE06": -0.32}}, {"fermi_level": "the conduction band's bottom", "reaction": "Zr_In(+1) + H_i(+1) → Zr_In–H_i(+2)", "binding_eV": {"HSE06": -0.32}}], "between_neutral_defects_in_HSE06": {"binding_eV": {"HSE06": -0.32}, "with_their_carriers_in_the_crystal": ["Zr_In–H_i(+2)", "Zr_In(+1)", "H_i(+1)"]}}, "stable_charges_in_HSE06": [2], "charge_transition_levels": [], "parts_alone": {"Zr_In": {"stable_charges_in_HSE06": [1], "charge_transition_levels": []}, "H_i": {"stable_charges_in_HSE06": [1], "charge_transition_levels": []}}, "states": [{"method": "HSE06", "charge": 2, "stable_for_fermi_levels_eV": [0.0, 2.6], "net_spin_μB": 0, "structure": "One Zr lies on a 6-fold site of In, with 6 O at 2.05 to 2.20 Å. One H lies between the sites, with 1 O at 0.99 Å. Those two atoms are 3.04 Å apart.", "energy_eV": {"HSE06": 1389.375}, "of_which_Kumagai_Oba_correction_eV": 0.629, "nearest_atoms": ["Zr 0.09 -1.52 0.09", "H -0.09 1.52 -0.09", "O -0.79 1.85 -0.70", "O 1.15 2.01 1.01", "O 1.16 -3.01 -0.83", "O -0.99 -3.00 1.02", "O 1.58 -0.77 1.36", "O -1.41 -0.79 -1.20", "O -1.09 -0.29 1.49", "O 1.26 -0.30 -1.32", "In 0.13 3.75 0.13", "In -2.52 0.65 0.11", "In -0.21 0.64 -2.54", "In 2.66 0.71 0.08", "In 0.42 0.71 2.66"], "next_state_found": {"method": "HSE06", "higher_by_eV": {"HSE06": 0.16}, "net_spin_μB": 0, "structure": "One Zr lies on a 6-fold site of In, with 6 O at 2.08 to 2.15 Å. One H lies between the sites, with 1 O at 0.98 Å. Those two atoms are 2.91 Å apart."}}], "search": {"charges_tried": [0, 1, 2], "r2SCAN_relaxations_in_the_small_cell": 224, "r2SCAN_relaxations_in_the_main_cell": 15, "HSE06_relaxations": 6}, "host_crystal": {"lattice": "relaxed in r²SCAN", "primitive_cell_Å": ["5.0785 5.0785 5.0785", "5.0785 -5.0785 -5.0785", "-5.0785 5.0785 -5.0785"], "atoms_Å": ["In 0.0000 0.0000 0.0000", "In 0.0000 5.0785 0.0000", "In 0.0000 0.0000 -5.0785", "In 5.0785 0.0000 0.0000", "In -2.1945 5.0785 -2.5393", "In 7.2731 0.0000 -2.5393", "In 2.1945 0.0000 -2.5393", "In 2.8840 5.0785 -2.5393", "In 2.5393 2.8840 0.0000", "In 2.5393 2.1945 -5.0785", "In 7.6178 2.1945 0.0000", "In -2.5393 2.8840 -5.0785", "In 0.0000 2.5393 -7.2731", "In 5.0785 2.5393 2.1945", "In 5.0785 2.5393 -2.8840", "In 0.0000 2.5393 -2.1945", "O 0.9685 1.4232 -3.7361", "O 4.1100 3.6553 -1.3424", "O -0.9685 3.6553 -3.7361", "O 6.0471 1.4232 -1.3424", "O 0.9685 8.7339 -1.3424", "O 4.1100 -3.6553 -3.7361", "O -0.9685 6.5017 -1.3424", "O 6.0471 -1.4232 -3.7361", "O 1.3424 6.0471 -3.6553", "O 3.7361 -0.9685 -1.4232", "O 1.3424 4.1100 -1.4232", "O 3.7361 0.9685 -3.6553", "O 3.7361 6.0471 3.6553", "O 1.3424 -0.9685 -8.7339", "O 3.7361 4.1100 1.4232", "O 1.3424 0.9685 -6.5017", "O 1.4232 6.4210 0.9685", "O 3.6553 -1.3424 -6.0471", "O 3.6553 6.4210 -0.9685", "O 1.4232 -1.3424 -4.1100", "O 3.6553 3.7361 -4.1100", "O 1.4232 1.3424 -0.9685", "O 1.4232 3.7361 -6.0471", "O 3.6553 1.3424 0.9685"], "static_permittivity_in_r2SCAN_xx_yy_zz": [10.5, 10.5, 10.5], "supercells": {"small": {"atoms": 80, "nearest_image_Å": 10.2}, "main": {"atoms": 160, "nearest_image_Å": 14.4, "matrix": [[-1, 1, 0], [-1, -1, -2], [-1, -2, -1]], "k_point": [-0.02, 0.52, -0.25]}, "large": {"atoms": 320, "nearest_image_Å": 17.6}}}, "notes_on_the_results": {"notes_with_values_in_HSE06_unless_they_name_another_method": ["In HSE06 the host traps a hole by itself, 0.11 eV from the band's edge, so a further one that a defect holds no more than 0.05 eV deeper isn't counted."]}, "run_times": ["search of many r²SCAN relaxations, four at a time, in the small cell, 7 runs (80 to 81 atoms): 534 to 1,671 s each on 16 vCPUs (AMD EPYC).", "r²SCAN relaxation, in the main cell, 16 runs: 64 to 234 s each on 8 vCPUs (AMD EPYC).", "HSE06 band edges, in the primitive cell (40 atoms): 15 s on 32 vCPUs (AMD EPYC).", "r²SCAN band edges, in the primitive cell, 2 runs (40 atoms): 7 to 12 s each on 32 vCPUs (AMD EPYC).", "HSE06 relaxation, in the main cell, 7 runs: 6 to 8 s each on one H100.", "r²SCAN relaxation, in the large cell: 54 s on 32 vCPUs (AMD EPYC).", "r²SCAN relaxation, in the large cell: 7 s on one H100.", "PBE0 relaxation, in the main cell, 2 runs: 7 s each on one H100.", "PBE0 band edges, in the primitive cell (40 atoms): 12 s on 32 vCPUs (AMD EPYC)."]}